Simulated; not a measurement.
{"formula": "Ta2NbIr", "space_group": "P4_2/mmc", "property": "plasma frequency and Fermi velocity", "method": {"name": "r²SCAN", "program": "The DFT code and BoltzTraP2 26.3.1", "known_error": "In our tests on 28 metals, its plasma frequencies missed the measured ones by 13% in the median and were mostly too high, most of all in the magnets Fe and FeSn, at 1.7 and 2.6 times the measured."}, "notes": ["BoltzTraP2 interpolated the bands from 150 irreducible k-points. The sums over the Fermi surface are at 300 K, without spin–orbit coupling. The plasma frequency is Drude's, unscreened. All electrons are taken to have one mean free path λ, which isn't calculated. Correlations that make electrons heavier are left out."], "values": {"plasma_frequency_eV": 3.94, "rms_fermi_velocity_1e5_m_per_s": 5.23, "resistivity_times_mean_free_path_1e-16_ohm_m2": 17.2, "lowest_plasma_frequency_eV": 3.94, "highest_plasma_frequency_eV": 3.95, "resistivity_times_mean_free_path_along_best_axis_1e-16_ohm_m2": 17.1, "resistivity_times_mean_free_path_along_worst_axis_1e-16_ohm_m2": 17.4}, "structure": {"cell": {"a": 5.16, "c": 5.11}, "sites": [["Ta", "4j", 0.2494, 0, 0], ["Nb", "2f", 0.5, 0.5, 0.25], ["Ir", "2c", 0, 0.5, 0]], "relaxed_in": "r²SCAN", "starting_structure": "a calculated one from the Open Quantum Materials Database"}, "ground_state": {"method": "r²SCAN", "program": "dft", "energy_above_hull_meV_per_atom": 0, "magnetic_order": "none"}, "notes_on_the_results": {"notes": ["The plasma frequency is 3.94 eV in the ab plane and 3.95 along c, with a root mean square of 3.94. On their own k-mesh, these sums have 0.37 states per eV and atom at the Fermi level.", "The resistivity times λ is 17.1 × 10⁻¹⁶ Ω m² in the ab plane and 17.4 along c, with a harmonic mean of 17.2."]}, "run_times": {"this_property": ["r²SCAN single point with band energies, 2 runs (8 atoms, 320 k-points): 18 s (bands at 70 k-points) and 20 s (bands at 150 k-points) on 4 vCPUs (AMD EPYC).", "r²SCAN single point with band energies (8 atoms, 320 k-points, bands at 320 k-points): 13 s on 16 vCPUs (AMD EPYC).", "BoltzTraP2, band interpolation and Boltzmann transport, 2 runs (8 atoms, 6 bands): 5 s (70 irreducible k-points) and 6 s (150 irreducible k-points) on 4 vCPUs (AMD EPYC).", "Together these used 6.7 vCPU-minutes."]}}